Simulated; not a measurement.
{"formula": "Sc3S", "space_group": "Cmcm", "property": "relaxed structure and formation energy", "method": {"name": "r²SCAN", "program": "dft", "known_error": "On compounds other than oxides and halides in our tests, it missed measured formation enthalpies by 0.06 eV per atom and volumes by 1.6% on average. Its competing phases and elements may have used any of our builds. Put on one zero, their energies agreed within 0.13 meV per atom in nine of ten, but about one magnetic run in fifty ended in another state."}, "notes": ["A learned potential took the relaxation's first steps, and DFT finished it. No distortion of lower symmetry was looked for, except any that an order of spins or orbitals brings, so the crystal may be unstable against one.", "The hull is built from a list of measured and predicted phases of these elements, in the same method. Most of those were relaxed by a learned potential and then loosely by DFT, which in a few left the potential's cell as it was.", "In our tests the cohesive energies of 22 transition metals missed by 0.4 eV per atom on average, and a compound carries its elements' errors in proportion.", "The states at the Fermi level are averaged over about 0.1 eV.", "A label such as Sc1 counts that element's sites, in the structure's order.", "The formation energy is relative to hcp Sc (ferromagnetic in r²SCAN, unlike the real metal; the moments lower that metal by about 40 meV per Sc atom) and orthorhombic S₈.", "Our list of phases has no other structure of this formula, so none was compared."], "caution": "Some of these results are doubtful; see the notes after them.", "structure": {"cell": {"a": 3.534, "b": 10.901, "c": 8.306}, "sites": [["Sc", "4c", 0, 0.072, 0.25], ["Sc", "8f", 0, 0.3593, 0.0495], ["S", "4c", 0, 0.7578, 0.25]], "relaxed_in": "r²SCAN", "before_relaxation": {"source": "a calculated one from the Alexandria database", "space_group": "Cmcm", "cell": {"a": 3.519, "b": 10.966, "c": 8.284}, "sites": [["Sc", "4c", 0, 0.0711, 0.25], ["Sc", "8f", 0, 0.3602, 0.0507], ["S", "4c", 0, 0.7541, 0.25]]}}, "values": {"formation_energy_eV_per_atom": -0.991, "energy_above_hull_meV_per_atom": 71, "cohesive_energy_eV_per_atom": 4.75, "band_gap_eV": 0.0, "states_at_fermi_level_per_eV_per_atom": 0.69, "unenhanced_sommerfeld_coefficient_mJ_per_K2_per_mol_of_atoms": 1.62, "density_g_per_cm3": 3.47, "volume_Å3_per_atom": 20.0, "magnetic_order": "antiferromagnetic", "kind_of_order_is_decided_in_this_method": false, "net_moment_μB_per_formula_unit": 0.0, "dimensions_of_bonding": 3, "is_polar": false, "nearest_neighbours_Å": {"Sc–S": 2.67}, "neighbours": {"Sc1": "3 S (2 at 2.69 and 1 at 3.43 Å, the nearest two 82° apart) and 12 Sc at 3.14 to 3.55 Å", "Sc2": "3 S (2 at 2.67 and 1 at 2.80 Å) and 11 Sc at 3.08 to 3.55 Å", "S": "9 Sc (8 at 2.67 to 2.80 and 1 at 3.43 Å)"}, "lowest_mixture_of_other_formulas": [{"formula": "ScS", "space_group": "P6_3/mmc", "share_of_atoms": 0.5, "formation_energy_eV_per_atom": -2.123, "structure_is_by_analogy": true}, {"formula": "Sc", "share_of_atoms": 0.5}], "energy_above_that_mixture_meV_per_atom": 71}, "notes_on_the_results": {"notes": ["Through its 3 S, Sc1 shares edges with 2 Sc, and corners with 20 Sc (Sc–S–Sc 65 to 139°). Through its 3 S, Sc2 shares edges with 4 Sc, and corners with 16 Sc (Sc–S–Sc 65 to 138°).", "The relaxed crystal is itself among the listed phases, one from Alexandria.", "The magnetic order is undecided, since the lowest states are too close to rank with confidence. DFT often gives a metal weak moments that the real one lacks, so this one's may not be real."]}, "run_times": {"relaxation_and_ground_state": ["The learned potential PET-MAD, first guess at the structure, which DFT may not use (8 atoms): 13 s on 4 vCPUs (AMD EPYC).", "r²SCAN single point, 6 runs (8 atoms): from 6 s (288 k-points, light settings) to 19 s (288 k-points, spin-polarised, light settings) on 4 vCPUs (AMD EPYC), summing to 73 s.", "r²SCAN single point, 9 runs (spin-polarised): from 11 s (8 atoms, 576 k-points) to 41 s (16 atoms, 162 k-points, light settings) on 16 vCPUs (AMD EPYC), summing to 3.4 min.", "r²SCAN relaxation, 2 runs (8 atoms, spin-polarised): 17 s (288 k-points, 6 steps) and 34 s (576 k-points, 4 steps) on 16 vCPUs (AMD EPYC).", "r²SCAN single point with band energies (8 atoms, 576 k-points, bands at 238 k-points, spin-polarised): 41 s on 16 vCPUs (AMD EPYC).", "Together these used 85 vCPU-minutes."]}}